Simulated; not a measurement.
{"formula": "Rb4US5", "space_group": "I4/m", "property": "refractive index and optical absorption", "method": {"name": "r²SCAN+rVV10 by independent particles, moved to HSE06's gap, without excitons, local fields, phonons or spin–orbit coupling", "program": "dft", "known_error": "In our tests on 54 crystals with direct gaps over 1.2 eV, it missed the refractive index measured below the gap by 3% on average, while Abbe numbers were about a quarter too high, and absorption near the edge was often only half the measured."}, "notes": ["The onsets share the error of HSE06's gap. In our three tests on gaps that end in an empty f level, HSE06 without spin–orbit coupling lay 0 to 1.1 eV above the measured optical gap.", "Coordinates of k are in the reciprocal axes of the conventional cell.", "The remaining notes are on the crystal's structure and ground state.", "With spin–orbit coupling a gap in r²SCAN+rVV10 is usually too narrow, so it needn't be nearer the real one than the gap without."], "caution": "Some of these results are doubtful; see the notes after them.", "structure": {"cell": {"a": 12.161, "c": 5.176}, "sites": [["Rb", "8h", 0.2532, 0.3996, 0], ["U", "2a", 0, 0, 0], ["S", "2b", 0, 0, 0.5], ["S", "8h", -0.077, 0.8061, 0]], "relaxed_in": "r²SCAN+rVV10", "starting_structure": "a calculated one, made by putting other elements into a structure from the Materials Project or the Crystallography Open Database and relaxing it with the learned potential PET-OMat"}, "values": {"refractive_index_at_long_wavelengths": 2.0, "electronic_permittivity": 4.01, "refractive_index_at_589_nm": 2.31, "refractive_index_at_589_nm_by_polarisation": {"across c": 2.2, "along c": 2.53}, "birefringence_at_long_wavelengths": 0.063, "birefringence_at_589_nm": 0.333, "abbe_number": null, "onset_of_direct_absorption_at_1_per_μm_eV": 2.32, "onset_above_band_gap_eV": 0.31, "onset_of_direct_absorption_at_10_per_μm_eV": 2.44, "direct_absorption_at_589_nm_per_μm": 0, "efficiency_of_an_ideal_solar_cell_0.5_μm_thick_by_direct_absorption_percent": 13.7}, "ground_state": {"method": "r²SCAN+rVV10", "program": "dft", "energy_above_hull_meV_per_atom": 44, "magnetic_order": "none"}, "notes_on_the_results": {"notes": ["Every transition is moved up by 1.04 eV, which makes the least direct gap 2.15 eV, as in HSE06. The band gap in HSE06 is 2.02 eV, and without phonons nothing is absorbed between the two.", "The transition across r²SCAN+rVV10's least direct gap, at the zone-boundary point k = (1, 0, 0), is forbidden or nearly so: its Kane energy 2|p|²/m is under 0.01 eV. The first transition at that point whose mean Kane energy is 1 eV or more lies 2.61 eV higher.", "The polarisations' onsets lie close together: their spread, from where one reaches 1 per μm to where all do, is 0.01 eV.", "Up to 9 eV, the mean ε₂, smoothed by 0.1 eV, has peaks of 4.0 at 2.6 eV, 2.7 at 3.3 eV, 1.5 at 4.5 eV and 7.5 at 5.4 eV.", "The mean index doesn't rise from 656 nm to 486, where it is 2.20 and 2.07, so it has no Abbe number.", "Sunlight (AM1.5G) offers 14.2 mA/cm² above the band gap of 2.02 eV, of which a film 500 nm thick on a mirror, with no reflection at its front, absorbs 8.7 by direct transitions. With only the radiative loss of a perfect absorber with that gap, a film's efficiency would be 13.7%.", "With an empty 5f shell, the real absorption can begin far under HSE06's gap. UO₃'s begins about 1 eV under it (Wei et al., Chem. Sci. 16, 6744, 2025), and uranyl salts absorb from 2.5 eV (Skrodzki et al., Sci. Rep. 8, 11629, 2018), though our HSE06 gives UO₂F₂ a gap of 5.0 eV. If p, d or f levels of uranium form a band edge, spin–orbit coupling mixes them, which can brighten a weak or forbidden transition, though not one that parity forbids. r²SCAN+rVV10 misplaces the f levels of uranium, so the transitions from or to them are unreliable.", "Spin–orbit coupling, which is left out, narrows the least direct gap by 0.39 eV, and may move the onsets by as much. The absorption at 589 nm could then be much stronger. A solar cell's efficiency could be far from this one.", "The remaining notes are on the crystal's structure and ground state.", "The crystal's relaxation moved far from the starting structure.", "At its size, the gap in r²SCAN+rVV10 is typically 20 to 40% too narrow, by our tests, and can be under half the real one."]}, "run_times": {"this_property": ["HSE06 single point with band energies (10 atoms, 81 k-points, bands at 4 k-points): 2.1 min on 16 vCPUs (AMD EPYC).", "r²SCAN+rVV10 single point with independent-particle optics (10 atoms, 48 k-points, 12-point k-mesh for the optics, 117 bands, k·p interpolation between the k-points): 30 s on 4 vCPUs (AMD EPYC).", "r²SCAN+rVV10 single point with independent-particle optics (10 atoms, 48 k-points, 1 k-point for the optics, 30 empty bands): 28 s on 4 vCPUs (AMD EPYC).", "Together these used 38 vCPU-minutes."]}}